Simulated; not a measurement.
{"formula": "Na5Ce3O8", "space_group": "R-3m", "property": "orbital make-up of the electronic states", "method": {"name": "r²SCAN+U (U = 1 eV on Ce), with Löwdin's projections of the states", "program": "dft", "known_error": "We haven't tested it with a U on an f shell, and without a U another choice of orbitals often changes a share by 10 to 60% of itself, and typically moves a centre by 0.1 eV, or by 0.3 for an early metal's d and 0.7 for a metal's p."}, "notes": ["The DFT code projects the states on free atoms' orbitals, made orthogonal by Löwdin's method, and our own script averages over energy, so counts and shares are approximate.", "A shell's centre is the mean energy of the middle 80% of its filled states, over all its element's atoms, and its marks are the means around their 10% and 90% points. Its count includes its share of the bonds, so a formally empty shell has one too.", "What a shell has below the lowest energy that is counted, as in the 2s bands of N, O and F, is left out, so its count can be short.", "Energies are from the Fermi level, and states are counted down to −12 eV. A shell may have gaps between its marks, so its centre is a mean and needn't be a level. Weight in a distant band can pull a mark far out, and the centre too.", "The U lowers the filled states of the shell that it acts on and raises the empty ones, so these figures depend on its size.", "Densities of states are of both spins, and are converged to about 5%, except beside narrow peaks and in dips. Those at the Fermi level are averaged over about 0.1 eV, so beside a steep edge they take in its tail.", "Most metals' empty p shells aren't projected on, so their neighbours' counts and shares take in part of that weight.", "The d shell of Ce is wide enough to take in part of the neighbours' states, so its weight in the filled states and at the Fermi level can be too high.", "These states are calculated without spin–orbit coupling, which would split Ce 4f.", "The remaining notes are on the crystal's structure and ground state.", "r²SCAN+U can choose the wrong magnetic order, or give one to a crystal that really has none."], "caution": "The crystal's structure or ground state is in some doubt; see the notes after the results.", "structure": {"cell": {"a": 7, "c": 16.446}, "sites": [["Na", "3a", 0, 0, 0], ["Na", "3b", 0, 0, 0.5], ["Na", "9d", 0.5, 0, 0.5], ["Ce", "9e", 0.5, 0, 0], ["O", "6c", 0, 0, 0.2585], ["O", "18h", 0.1545, 0.8455, 0.595]], "relaxed_in": "r²SCAN+U (U = 1 eV on Ce)", "starting_structure": "a calculated one from the Alexandria database"}, "values": {"filled_shells": {"Ce 5d": {"electrons_per_atom": 1.4, "centre_eV": -4.34, "lower_mark_eV": -5.1, "upper_mark_eV": -3.2}, "Ce 4f": {"electrons_per_atom": 0.9, "centre_eV": -2.1, "lower_mark_eV": -3.9, "upper_mark_eV": 0.0}, "O 2p": {"electrons_per_atom": 4.9, "centre_eV": -3.59, "lower_mark_eV": -4.8, "upper_mark_eV": -2.7}}, "states_at_the_fermi_level_per_eV_per_atom": 0.58, "mean_states_per_eV_per_atom_in_ranges_from_the_fermi_level": {"−1.5 to 0 eV": 0.042, "−0.3 to 0 eV": 0.21, "0 to 0.3 eV": 0.42, "0 to 1.5 eV": 1.32}, "shares_at_the_fermi_level_percent": {"Ce 4f": 99, "O 2p": 1}, "states_at_the_fermi_level_per_eV_per_atom_of_its_element": {"Ce 5d": 0.01, "Ce 4f": 3.07, "O 2p": 0.006}}, "ground_state": {"method": "r²SCAN+U", "program": "dft", "energy_above_hull_meV_per_atom": 32, "magnetic_order": "ferromagnetic", "kind_of_order_is_decided_in_this_method": false}, "notes_on_the_results": {"notes": ["Within 1.5 eV of the Fermi level the density of states, per eV and atom and averaged over about 0.1 eV, is highest (3.77) at +1.25 eV. Unaveraged, it is under 0.002, as in a gap or a very light band, from about −2.43 to −0.12 eV.", "The remaining notes are on the crystal's structure and ground state.", "The magnetic order is undecided, since the lowest states are too close to rank with confidence.", "The electrons with a U may settle in several states, and this is the lowest that a search found in this cell.", "The crystal comes out as a metal with its U, which suits insulators: a U favours moments, and an order of charges or orbitals that would open a gap can be missed."]}, "run_times": {"this_property": ["r²SCAN+U single point with density of states (16 atoms, 6×6×6 k-mesh, 12×12×12 k-mesh for the density of states, spin-polarised): 90 s on 16 vCPUs (Intel Xeon)."]}}